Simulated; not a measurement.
{"formula": "Cs2Sb", "space_group": "Pnma", "property": "relaxed structure and ground state", "method": {"name": "LDA", "program": "dft", "in_general": "The crystal is relaxed with density functional theory in a plane-wave PAW code, using LDA, the local density approximation, with spin. DFT starts from a learned potential's guess (PET-MAD or PET-OMat) where that lies near the starting structure, and from the starting structure too where the guess goes far. A few collinear magnetic orders are tried wherever a moment survives, and the relaxation keeps the starting symmetry unless such an order lowers it. All this is at 0 K, for perfectly ordered crystals, without zero-point energy, spin–orbit coupling, a Hubbard U or long-range dispersion forces.", "caveats": ["Its PAW files were made for PBE, and in tests two programs' LDA formation energies typically differed by 0.01 eV per atom, and by 0.02 in oxides."]}, "structure": {"cell": {"a": 15.636, "b": 6.168, "c": 10.82}, "sites": [["Cs", "4c", 0.0041, 0.25, 0.1729], ["Cs", "4c", 0.2086, 0.25, 0.9149], ["Cs", "4c", 0.2549, 0.25, 0.2474], ["Cs", "4c", 0.4416, 0.25, 0.9205], ["Sb", "4c", 0.166, 0.25, 0.5711], ["Sb", "4c", 0.3481, 0.25, 0.5985]], "relaxed_in": "LDA", "starting_structure": "a measured one from the Crystallography Open Database", "before_relaxation": {"space_group": "Pnma", "cell": {"a": 15.985, "b": 6.319, "c": 10.995}, "sites": [["Cs", "4c", 0.0065, 0.25, 0.1743], ["Cs", "4c", 0.2044, 0.25, 0.9059], ["Cs", "4c", 0.2561, 0.25, 0.2398], ["Cs", "4c", 0.4393, 0.25, 0.9136], ["Sb", "4c", 0.1618, 0.25, 0.5629], ["Sb", "4c", 0.3436, 0.25, 0.5916]]}}, "values": {"volume_Å3_per_atom": 43.48, "density_g_per_cm3": 4.93, "formation_energy_eV_per_atom": -0.517, "band_gap_eV": 0.34, "least_direct_gap_eV": 0.46, "magnetic_order": "none"}, "measured": ["Measured at an unlisted temperature: a = 15.985 Å, b = 6.319 Å and c = 10.995 Å (Hirschle and Röhr, Zeitschrift für anorganische und allgemeine Chemie 626, 1992, 2000; COD 1526333). The relaxed volume is 6.0% smaller. In the measured cell, the relaxed fractional coordinates put every atom within 0.12 Å of its measured place."], "notes_on_the_results": {"notes": ["Relaxed Cs₂Sb: space group Pnma, 24 atoms in the primitive cell, 43.48 Å³ per atom, 4.93 g/cm³", "Neighbours: Cs1 has 3 Sb (1 at 3.82 and 2 at 3.94 Å) and 8 Cs at 3.99 to 4.63 Å. Cs2 has 7 Cs (4 at 3.62 to 3.67 and 3 at 4.24 to 4.63 Å) and 6 Sb at 3.77 to 4.06 Å. Cs3 has 5 Cs at 3.62 to 4.00 Å and 6 Sb (1 at 3.77, 4 at 3.83 and 1 at 4.07 Å). Cs4 has 4 Sb (1 at 3.51, 1 at 3.78 and 2 at 3.87 Å) and 7 Cs at 3.64 to 4.59 Å. Sb1 has 1 Sb at 2.86 Å and 9 Cs at 3.51 to 4.03 Å. Sb2 has 1 Sb at 2.86 Å and 10 Cs at 3.77 to 4.07 Å.", "DFT ends in this structure both from the starting structure and from a learned potential's guess.", "Formation energy: −0.517 eV per atom, from bcc Cs (space group Im-3m) and rhombohedral Sb (space group R-3m).", "Magnetism: no moments survive from a start with parallel spins.", "Band gap (LDA): 0.34 eV, indirect, from a point near k = (0.38, 0.26, 0) to Γ. The least direct gap is 0.46 eV, at Γ. Here k is in the reciprocal axes of the conventional cell."]}, "run_times": {"this_calculation": ["LDA single point, 4 runs (24 atoms): from 8 s (12 k-points, light settings) to 36 s (12 k-points, spin-polarised) on 4 vCPUs (AMD EPYC), summing to 93 s.", "LDA relaxation, 3 runs (24 atoms): from 10 s (36 k-points, 2 steps) to 38 s (24 k-points, 8 steps) on 16 vCPUs, summing to 73 s.", "LDA single point with band energies, 3 runs (24 atoms, 30 k-points): from 12 s (bands at 10 k-points) to 42 s (bands at 55 k-points) on 16 vCPUs, summing to 72 s.", "Together these used 45 vCPU-minutes."]}}